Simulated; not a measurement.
{"formula": "AlVO3", "space_group": "Pnma", "property": "magnetocrystalline anisotropy and orbital moments", "method": {"name": "r²SCAN with spin–orbit coupling, in the projected form, by second variation, without the spins' canting", "program": "dft", "known_error": "Our tests hardly cover such a crystal, and so don't give its error. r²SCAN has no unique form for spins that can tilt. On 60 random magnets with small cells, in the DFT code but with older PAW data and coarser k-meshes, the spin–orbit part in its multicollinear form, which we trust less, differed from the projected form's by a median of 21%, and had the other sign for 6."}, "notes": ["The anisotropy is for 0 K, and includes the dipolar energy. We haven't tested the orbital moments against measurements.", "The remaining notes are on the crystal's structure and ground state.", "In our tests on oxides, the gap in r²SCAN with a U missed measured ones by 0.5 eV on average, and was about as often too wide as too narrow.", "r²SCAN+U can choose the wrong magnetic order, or give one to a crystal that really has none."], "caution": "Some of these results are doubtful; see the notes after them.", "structure": {"cell": {"a": 5.159, "b": 6.901, "c": 4.992}, "sites": [["Al", "4a", 0, 0, 0], ["V", "4c", 0.0578, 0.25, 0.4908], ["O", "4c", 0.4349, 0.25, 0.3864], ["O", "8d", 0.1733, 0.5548, 0.3329]], "relaxed_in": "r²SCAN+U (U = 1 eV on V)", "starting_structure": "a calculated one from the Open Quantum Materials Database"}, "values": {"anisotropy_constant_MJ_per_m3": 0.021, "anisotropy_energy_meV_per_magnetic_atom": 0.0058, "easy_axis": "a", "hard_axis": "c", "direction_is_clear_of_the_known_error": false, "spin_magnetisation_T": 0.52, "orbital_moments_μB": {"spins along a": {"V": -0.029}, "spins along b": {"V": -0.029}}}, "ground_state": {"method": "r²SCAN+U", "program": "dft", "energy_above_hull_meV_per_atom": 88, "magnetic_order": "ferromagnetic"}, "notes_on_the_results": {"notes": ["These values may be far off, even in sign, since it is an insulator whose V has 2 of one spin's d orbitals, and none of the other's, over 80% full.", "Spin–orbit coupling is added to the collinear state by second variation. In r²SCAN the spin moments within atomic spheres are V 1.58 μB. This calculation leaves out the U, so its moments and gap differ from the ground state's. Without spin–orbit coupling, and on a rough k-mesh, the gap is about 1.1 eV.", "The easiest direction comes out as a. Spins along b cost 0.0058 meV per magnetic atom more, and along c, the hardest, 0.0282. The barrier between the first two is K = 0.0208 MJ/m³. K is less than semilocal functionals usually miss by in an insulator, so which direction is easier isn't settled.", "In meV per magnetic atom, the energy along b less that along a is made of +0.0050 from spin–orbit coupling in second variation and +0.0007 from the dipolar fields between the atoms (without a sample's shape). Half the change in each element's spin–orbit energy is Al +0.0001, V +0.0044, O +0.0006. That splits what two elements cause together equally between them, and would add up to the first part if second order were exact.", "Orbital moments are means over a site's atoms, projected on orthogonalised (Löwdin) atomic orbitals, in second variation, and positive where parallel to the atom's spin.", "The anisotropy field 2|K|/M would be 0.100 T and the hardness 0.31, but no field, magnetic hardness or energy product is given as a value, since K's sign isn't settled.", "The dipolar part is summed over the spin density of the run without spin–orbit coupling. It leaves out each atom's field on itself, taking an atom to be all the points that lie nearest to it. With touching spheres as the atoms, it would be +0.0000 meV per magnetic atom, in place of +0.0007.", "In its projected form, r²SCAN sees the spin density only along the direction that is being tested, so a tilt of the spins away from that direction has no exchange field. Symmetry lets the spins cant when they lie along some of these directions. The projected form leaves out the energy of that canting, which can exceed the whole anisotropy, and reverse its sign. Second variation in the multicollinear form, which includes canting but can also give an ion a false anisotropy, above all one of spin ½, would make the whole energy along b less that along a −0.0020 meV per magnetic atom, in place of +0.0058, and c the easiest direction.", "The finest k-mesh has 512 points, with a smearing of 0.05 eV. The directions are compared by their free energies at that smearing. The PAW data and the cutoff, of 594 eV, are the defaults of the DFT code.", "The remaining notes are on the crystal's structure and ground state.", "Another structure of this formula, one from the Materials Project in space group R-3, lies 65 meV per atom below the crystal.", "The gap depends on the magnetic order: on the k-points of the final runs in r²SCAN+U, an order with opposed spins at +5.8 meV per V has a gap about 0.3 eV wider than the given order's."]}, "run_times": {"this_property": ["r²SCAN single point (20 atoms, 64 k-points, spin-polarised): 23 s on 4 vCPUs (Intel Xeon).", "NumPy and SciPy, dipolar sum over the spin density: 14 s on 4 vCPUs (Intel Xeon).", "r²SCAN single point with force-theorem magnetic anisotropy, continued from the converged state, 3 runs (20 atoms, 64 k-points, spin-polarised): from 55 s to 3.0 min (512-point k-mesh for the non-self-consistent bands) on 4 vCPUs (Intel Xeon), summing to 6.5 min.", "Together these used 29 vCPU-minutes."]}}